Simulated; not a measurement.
{"formula": "SrSn(PO4)2", "space_group": "C2/c", "property": "point defect", "of": {"defect": "F on O's site", "site": ["O", "8f", 0.0513, 0.2801, 0.1012]}, "method": {"name": "r²SCAN supercell at one k-point, searched from several starting structures in PBEsol, corrected for its size, and set against HSE06's band edges", "program": "VASP 6.6.1, with our DFT code for the band edges and the permittivity, and pydefect 0.10.1 for the correction"}, "notes": ["Only the nearest neighbours are listed, so longer bonds may be left out.", "The remaining notes are on the crystal's structure and ground state.", "The gap in r²SCAN is typically 20 to 30% too narrow, by our tests."], "caution": "Some of these results are doubtful; see the notes after them.", "structure": {"cell": {"a": 16.746, "b": 5.24, "c": 8.133, "beta": 115.98}, "sites": [["Sr", "4e", 0, 0.6796, 0.25], ["Sn", "4c", 0.25, 0.25, 0], ["P", "8f", 0.1416, 0.2383, 0.258], ["O", "8f", 0.0513, 0.2801, 0.1012], ["O", "8f", 0.1416, 0.0197, 0.8544], ["O", "8f", 0.1584, 0.459, 0.3983], ["O", "8f", 0.2209, 0.2297, 0.2127]], "relaxed_in": "r²SCAN", "starting_structure": "a measured one from the Crystallography Open Database"}, "values": {"stable_charges": null, "transition_levels": null, "formation_energy_with_fermi_level_at_valence_band_top_eV": null, "formation_energy_with_fermi_level_in_mid_gap_eV": null}, "ground_state": {"method": "r²SCAN", "program": "our DFT code", "energy_above_hull_meV_per_atom": 0, "magnetic_order": "none"}, "notes_on_the_results": {"notes": ["Charges from +1 to −1 were calculated, in a supercell of 96 atoms whose images lie 9.7 Å apart. There, at one mean-value k-point, away from Γ, VASP relaxed 13 defect structures with PBEsol, and then, with r²SCAN, the best at each charge that the defect held. A relaxation stops, often at its first step in the second functional, once it is predicted to gain under 4 meV more in the first or 8 meV in the second, and that gain is counted. One that runs out of steps may have up to 50 meV left. The size correction (after Kumagai and Oba) uses a static permittivity of 6.5 to 9.5 by axis. Of three sites it is on the one that is lowest at a charge of +1, by 0.51 and 0.58 eV in PBEsol. Its other charges were started only there, and on another site its levels may differ. Of the four sites that O has, only three were calculated.", "The band edges are HSE06's, by our DFT code, 5.8 eV apart. Aligned by the mean electrostatic potential, HSE06's valence-band top lies 0.84 eV below r²SCAN's, and its conduction-band bottom 0.30 eV above r²SCAN's, whose gap is 4.69 eV with the supercell's settings. These values leave out spin–orbit coupling, which hardly changes the ground state's gap. Unless it is said below, a deep level stays put while those edges move, so its depth changes by that edge's shift.", "The defect's levels aren't settled, since at a charge of +1 and −1 a run didn't finish or didn't settle.", "The study goes on without counting those runs of the defect, so none of the numbers below is settled. As the Fermi level rises through the gap, the defect's charge goes from +1 to −1. (+1/−1) lies 4.51 eV above the valence-band top and 1.31 eV below the conduction-band bottom. It takes more than one electron at once (negative U), and there the charge 0 lies 0.30 eV higher.", "At a charge of +1, it has 1 P at 1.59 Å, where O had 1 P at 1.51 Å. At a charge of −1, it has 1 P at 1.60 Å, where O had 1 P at 1.51 Å, and lies 0.8 Å off the site, and one O atom has moved 1.1 Å towards the defect's site.", "Formation energy, not settled: 0.20 eV with the Fermi level in mid-gap (−2.71 eV at the valence-band top and 0.49 eV at the conduction-band bottom), under the conditions of growth that favour the defect most, with chemical potentials, counted from the elements at 0 K, of −3.56 eV for F and −2.97 eV for O, in equilibrium with solid Sr₂P₂O₇ from the Materials Project, solid SrF₂ from the Materials Project, solid SnP₂O₇ from the Materials Project and solid SnPO₃F from the Materials Project. Where the energy is below zero, the defect would form until it had moved the Fermi level.", "At a charge of −1 the defect can capture a hole from the valence-band top, which frees 4.22 eV. Its luminescence isn't settled, since its levels aren't, so these numbers are only for information. The atoms then move, by 5.0 amu^½ Å in mass-weighted distance, and give 1.51 eV to phonons, so the emission peaks at 2.70 eV. Of that relaxation, 0.28 eV is the correction for the cell's size, mostly for the ions' polarisation beyond it. The motion and its forces are only those within the cell. By the forces that set off that motion, the phonons' mean energy is 67 meV, and so the Huang–Rhys factor is 23. That makes the band 0.75 eV wide at half its height in the cold, and 0.81 eV at 300 K. The two states' parabolas cross 1.2 eV up, which is the classical barrier to capture without light. Any error in HSE06's gap passes into these energies. This capture is at the level (0/−1), 4.22 eV above the valence-band top and 1.61 eV below the conduction-band bottom. That isn't among the levels above, since the state at a charge of 0 misses being stable by 0.30 eV where it comes nearest. In that state, with one unpaired electron and 50% of the atoms' spin on one Sn, it has 1 P at 1.59 Å, where O had 1 P at 1.51 Å, and lies 0.5 Å off the site.", "At a charge of +1 and −1 at least one starting structure didn't settle, or rearranged the whole cell, and is left out."], "on_the_method": {"known_error": "Twenty donors' levels were 0.15 eV from measured ones on average, but the seven deeper than 0.1 eV were 0.4 off and the worst 1.4; formation energies were 0.5 eV off for Schottky and Frenkel pairs, nearly all in halides, and a like calculation of neutral oxygen vacancies was 0.8 eV off."}}, "run_times": {"this_property": ["Our DFT code, r²SCAN single point (24 atoms, 36 k-points): 17 s on 4 vCPUs (AMD EPYC).", "Our DFT code, HSE06 single point (24 atoms, 16 k-points): 40 s on 16 vCPUs (AMD EPYC).", "Our DFT code, r²SCAN single point with band energies (24 atoms, 72 k-points, bands at 4 k-points): 8 s on 16 vCPUs (AMD EPYC).", "Our DFT code, r²SCAN DFPT Γ-point phonons, permittivity and Born charges with their ground state (24 atoms, 36 k-points, further k-points of its own for the field's response): 44 s on 16 vCPUs (AMD EPYC).", "pydefect, finite-size charge corrections, 11 runs: 2 to 4 s each on 4 vCPUs, summing to 32 s.", "Its runs, timed or not, include those on the perfect crystal, and any on an element, but not those behind its hull of competing phases."]}}